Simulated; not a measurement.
{"formula": "LaNiIn4", "space_group": "Cmcm", "property": "core-level shift in X-ray photoemission", "of": {"line": "Ni 2p", "reference": "NiAl, in space group 221"}, "method": {"name": "r²SCAN without spin–orbit coupling, with a core electron lifted to the Fermi level on one atom in a supercell of 72 atoms, and the valence electrons relaxed (ΔSCF). Our own script subtracts the reference crystal's result", "program": "VASP 6.6.1", "known_error": "In our tests on 43 lines of metals it missed the measured shifts by 0.3 eV on average, and Pd's and Pt's in intermetallics were about 0.6 too high."}, "notes": ["A positive shift is a higher binding energy than the reference's. The initial-state part is from the level's depth in the ground state, and the screening part is positive where the hole is screened less well than in the reference. Satellites, vibrations and surfaces are left out.", "The level's depth is from the crystal's own cell, and the screening part from two runs of the supercell with the same settings, with the hole and without. There the hole's atom is a species of its own, and the others may have softer PAW files.", "The reference was calculated at its measured structure."], "values": {"binding_energy_from_the_fermi_level_eV": 852.37, "binding_energy_shift_eV": -0.43, "initial_state_part_eV": -0.36, "screening_part_eV": -0.07, "counted_from": "the Fermi level", "reference_counted_from": "the Fermi level"}, "structure": {"cell": {"a": 4.497, "b": 16.949, "c": 7.24}, "sites": [["La", "4c", 0, 0.3831, 0.25], ["Ni", "4c", 0, 0.7263, 0.25], ["In", "4a", 0, 0, 0], ["In", "4c", 0, 0.5768, 0.25], ["In", "8f", 0, 0.1899, 0.0495]], "relaxed_in": "r²SCAN", "starting_structure": "a measured one from the Crystallography Open Database"}, "ground_state": {"method": "r²SCAN", "program": "our DFT code", "energy_above_hull_meV_per_atom": 0, "magnetic_order": "none"}, "run_times": {"this_property": ["VASP, r²SCAN ground state with its core levels, 2 runs: 33 s (2 atoms, 8,788 k-points) and 36 min (12 atoms, 360 k-points) on 16 vCPUs.", "VASP, r²SCAN ΔSCF core-level binding energy from a ground state and a core-hole run, 2 runs: 3.7 min (32 atoms, 4×4×4 k-mesh) and 45 min (72 atoms, 16 k-points) on 16 vCPUs (AMD EPYC).", "Together these used 23 vCPU-hours.", "Its runs, timed or not, include those on its reference."]}}